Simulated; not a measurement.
{"formula": "AgPO3", "space_group": "P2_1/c", "property": "surface energy and band edges", "of": {"face": "(1 0 -2)", "termination": "O, with O at 0.15 Å and AgO at 0.48 Å beneath it as cut"}, "method": {"name": "r²SCAN on a slab, with HSE06 for the band edges that are marked so", "program": "dft", "known_error": "In our tests on ten faces, ionisation energies were on average 0.4 eV off in HSE06 and 0.8 in r²SCAN, and up to 1.1 and 1.7 too low (MgO), and seven faces' affinities 0.3 and 0.4 eV off on average, and up to 0.9 and 1.2; the surface energy is untested."}, "notes": ["The slab is bare and stoichiometric. A learned potential (PET-OMat) chose its cut and starting positions, from which r²SCAN relaxed it, with its middle held. A reconstruction may have been missed.", "The remaining notes are on the crystal's structure and ground state.", "r²SCAN puts Cu's and Ag's filled d levels too high, so such a compound's gap is typically 0.8 to 1.5 eV too narrow, and can close."], "values": {"surface_energy_J_per_m2": 0.25, "ionisation_energy_eV": 6.89, "electron_affinity_eV": 4.42, "ionisation_energy_hse06_eV": 7.81, "electron_affinity_hse06_eV": 4.0, "gap_at_face_eV": 2.46, "tensile_surface_stress_averaged_over_directions_N_per_m": 0.5, "outer_atoms_move_out_from_slab_middle_A": {"O": -0.06}}, "structure": {"cell": {"a": 7.348, "b": 5.972, "c": 13.643, "beta": 118.53}, "sites": [["Ag", "4e", 0.0068, 0.1737, 0.1208], ["Ag", "4e", 0.2323, 0.0869, 0.4644], ["P", "4e", 0.242, 0.696, 0.2284], ["P", "4e", 0.435, 0.6065, 0.6115], ["O", "4e", 0.1166, 0.6379, 0.7525], ["O", "4e", 0.1339, 0.5512, 0.1267], ["O", "4e", 0.2449, 0.0323, 0.0443], ["O", "4e", 0.3617, 0.5461, 0.3376], ["O", "4e", 0.4341, 0.6829, 0.7246], ["O", "4e", 0.4777, 0.7, 0.0569]], "relaxed_in": "r²SCAN", "starting_structure": "a measured one from the Crystallography Open Database", "slab": {"atoms": 120, "thickness_A": 18.2, "surface_cell": {"a": 5.97, "b": 14.51, "gamma": 90.0}}}, "ground_state": {"method": "r²SCAN", "program": "dft", "energy_above_hull_meV_per_atom": 0, "magnetic_order": "none"}, "notes_on_the_results": {"notes": ["The cut breaks 9.2 Ag–O (2.38 to 2.56 Å) bonds per nm², besides 4.6 Ag–O (2.92 Å) contacts, for the two new faces together."]}, "run_times": {"this_property": ["The learned potential PET-OMat, first guess at the structure, which DFT may not use (40 atoms): 22 s on 4 vCPUs (AMD EPYC).", "The learned potential PET-OMat, screening and relaxations of candidate slabs, 4 runs: from 3.9 min (at most 128 atoms, 1 face) to 23 min (at most 128 atoms, 13 faces) on 16 vCPUs (AMD EPYC), summing to 46 min.", "r²SCAN relaxation in a fixed cell, 6 runs (cell with vacuum): from 24 s (40 atoms, 9 k-points, 8 steps) to 3.4 min (120 atoms, 6 k-points, 9 steps) on 16 vCPUs (AMD EPYC), summing to 7.8 min.", "r²SCAN single point, 12 runs: from 10 s (40 atoms, 6 k-points, cell with vacuum) to 79 s (120 atoms, 8 k-points, cell with vacuum) on 16 vCPUs (AMD EPYC), summing to 5.6 min.", "r²SCAN single point with band energies, 3 runs (cell with vacuum): from 69 s (80 atoms, 12 k-points, bands at 29 k-points) to 2.0 min (120 atoms, 8 k-points, bands at 22 k-points) on 16 vCPUs (AMD EPYC), summing to 5.2 min.", "r²SCAN single point with band energies, 2 runs (40 atoms, 18 k-points, bands at 1 k-point): 19 to 20 s each on 4 vCPUs (AMD EPYC).", "HSE06 single point with band energies (40 atoms, 18 k-points, bands at 1 k-point): 36 s on 16 vCPUs (AMD EPYC).", "HSE06 single point, 3 runs (cell with vacuum): from 53 s (40 atoms, 6 k-points) to 2.1 min (80 atoms, 3 k-points) on 16 vCPUs (AMD EPYC), summing to 4.8 min.", "Together these used 19 vCPU-hours.", "These runs were for 3 cuts of its faces together."]}}